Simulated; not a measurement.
{"formula": "TlCuSe2", "space_group": "I-42d", "property": "relaxed structure and ground state", "method": {"name": "optB88-vdW", "program": "VASP 6.6.1", "in_general": "The crystal is relaxed with density functional theory in VASP, a plane-wave PAW code, using optB88-vdW, a nonlocal van der Waals functional, with spin. DFT starts from a learned potential's guess (PET-MAD or PET-OMat) where that lies near the starting structure, and from the starting structure too where the guess goes far. A few collinear magnetic orders are tried wherever a moment survives, and the relaxation keeps the starting symmetry unless such an order lowers it. All this is at 0 K, for perfectly ordered crystals, without zero-point energy, spin–orbit coupling or a Hubbard U. VASP gives the energies, forces and stresses, and our own optimiser moves the atoms and the cell, with the stress corrected for the finite cutoff."}, "values": {"volume_Å3_per_atom": 26.61, "density_g_per_cm3": 6.64, "formation_energy_eV_per_atom": -0.209, "band_gap_eV": 0.0, "magnetic_order": "none"}, "structure": {"cell": {"a": 5.957, "c": 11.998}, "sites": [["Tl", "4a", 0, 0, 0], ["Cu", "4b", 0, 0, 0.5], ["Se", "8d", 0.2991, 0.25, 0.125]], "relaxed_in": "optB88-vdW", "starting_structure": "a measured one from the Crystallography Open Database", "before_relaxation": {"space_group": "I-42d", "cell": {"a": 5.844, "c": 11.623}, "sites": [["Tl", "4a", 0, 0, 0], ["Cu", "4b", 0, 0, 0.5], ["Se", "8d", 0.27, 0.25, 0.125]]}}, "measured": ["Measured at an unlisted temperature: a = 5.844 Å and c = 11.623 Å (Hahn et al., Zeitschrift für anorganische und allgemeine Chemie 271, 153, 1953; COD 1542209). The relaxed volume is 7.3% larger. In the measured cell, the relaxed fractional coordinates put every atom within 0.17 Å of its measured place."], "notes_on_the_results": {"notes": ["Relaxed TlCuSe₂: space group I-42d, 8 atoms in the primitive cell, 26.61 Å³ per atom, 6.64 g/cm³", "Neighbours: Tl has 4 Se at 2.76 Å [TlSe₄ tetrahedron, angles 107 to 114°]. Cu has 4 Se at 2.43 Å [CuSe₄ tetrahedron, angles 104 to 112°]. Se has 2 Cu at 2.43 Å (121° apart) and 2 Tl at 2.76 Å.", "DFT ends in this structure both from the starting structure and from a learned potential's guess.", "Formation energy: −0.209 eV per atom, from hcp Tl (space group P6_3/mmc), fcc Cu (space group Fm-3m) and trigonal Se (space group P3_121).", "Magnetism: no moments. No lower state came from starting with parallel spins.", "Band gap (optB88-vdW): none, as the valence and conduction bands overlap, by at least 0.13 eV. The density of states at the Fermi level, averaged over about 0.1 eV, is 0.11 per eV per atom."]}, "run_times": {"this_calculation": ["VASP, optB88-vdW single point, 5 runs (8 atoms): from 33 s (3×3×3 k-mesh, spin-polarised, light settings) to 90 s (147 k-points, spin-polarised, light settings) on 16 vCPUs (AMD EPYC), summing to 4.3 min.", "The learned potential PET-OMat, finite-difference Hessian to precondition DFT's relaxation, 2 runs (8 atoms): 8 s each on 4 vCPUs (Intel Xeon).", "VASP, optB88-vdW relaxation, 2 runs (8 atoms): 2.5 min (5×5×5 k-mesh, 3 steps) and 2.6 min (36 k-points, 5 steps) on 16 vCPUs (AMD EPYC).", "VASP, optB88-vdW single point with band energies (8 atoms, 200 k-points, bands at 282 k-points): 4.5 min on 16 vCPUs (Intel Xeon).", "Together these used 3.7 vCPU-hours."]}}